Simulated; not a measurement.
{"series": "Core levels after adsorption of WCl5 on metals with adsorbed O", "what_changes": "the metal, with its usual cover of O", "about": "These values are gathered from the members' own records, and the series may have further members that aren't given here. A pair of members is compared in the methods that have both. The methods disagree on it if two put it in opposite orders, each by more than any stated margin, and it's otherwise too close to tell if one is within that margin. Signs are counted likewise. A percentage is null where the mean size is within the margin. Agreement between methods doesn't show that they're right.", "quantities": [{"quantity": "W 4f7/2 binding energy from the Fermi level, in eV", "methods_and_checks": ["Plane-wave PAW DFT in VASP 6.6.1, as the difference of total energies with and without a core hole, corrected on a surface for the hole's periodic images. Each functional takes the same structure, which r²SCAN+rVV10 in our DFT code relaxed, mostly from a learned potential's proposal. Each element's binding energies are tied to one measured line, so the functionals' agreement on their size shows little, and it's their changes between members that test them. The runs have a frozen core, and on our test molecules r²SCAN's 2p shifts of Al, Si, P and S were on average 6 to 7% larger than all-electron PySCF's, by up to 0.6 eV, and some metals' were off by as large a share or more. A small shift whose initial- and final-state parts nearly cancel can be off by a larger one. A member with unlike atoms of an element gives the sort that its note names. Unless the quantity names an element, that atom can be of another element from one member to the next, as the one that binds comes first. Outside metals each face has its own zero, its vacuum level, so a change of binding energy between faces includes that of their potentials, and spectra wouldn't show it as it stands. Members can differ in their site and coverage, and their own records have the known errors."], "members": [{"member": "Mo(110), with half a layer of O in threefold hollows (2×1)", "note": "4f7/2 of W in WCl5, bonded to 5 Cl, and to O of the surface; its own record has a doubt; its sort is unchecked against measurements", "r²SCAN": 32.37, "RPBE": 32.43, "PBEsol": 32.48}, {"member": "Ru(0001), with a quarter layer of O in hcp hollows (2×2)", "note": "4f7/2 of W in WCl5, bonded to 5 Cl, and to O of the surface; its own record has a doubt; its sort is unchecked against measurements", "r²SCAN": 32.23, "RPBE": 32.31, "PBEsol": 32.34}, {"member": "Ir(111), with a quarter layer of O in fcc hollows (2×2)", "note": "4f7/2 of W in WCl5, bonded to 5 Cl, and to O of the surface; its sort is unchecked against measurements", "r²SCAN": 33.24, "RPBE": 33.09, "PBEsol": 33.07}], "agreement": {"margin": 0.1, "all methods": {"on_each_member's_sign": {"agree": 3, "disagree": 0}, "on_each_pair's_order": {"agree": 3, "disagree": 0}}, "RPBE against r²SCAN": {"on_each_member's_sign": {"agree": 3, "disagree": 0}, "on_each_pair's_order": {"agree": 3, "disagree": 0}, "mean_difference": -0.00333, "mean_absolute_difference_as_percent_of_the_mean_size": 0.3, "mean_absolute_difference_in_changes_between_members_as_percent_of_their_mean_size": 22.8}, "PBEsol against r²SCAN": {"on_each_member's_sign": {"agree": 3, "disagree": 0}, "on_each_pair's_order": {"agree": 3, "disagree": 0}, "mean_difference": 0.0167, "mean_absolute_difference_as_percent_of_the_mean_size": 0.4, "mean_absolute_difference_in_changes_between_members_as_percent_of_their_mean_size": 27.7}}}, {"quantity": "Cl 2p3/2 binding energy from the Fermi level, in eV", "methods_and_checks": ["Plane-wave PAW DFT in VASP 6.6.1, as the difference of total energies with and without a core hole, corrected on a surface for the hole's periodic images. Each functional takes the same structure, which r²SCAN+rVV10 in our DFT code relaxed, mostly from a learned potential's proposal. Each element's binding energies are tied to one measured line, so the functionals' agreement on their size shows little, and it's their changes between members that test them. The runs have a frozen core, and on our test molecules r²SCAN's 2p shifts of Al, Si, P and S were on average 6 to 7% larger than all-electron PySCF's, by up to 0.6 eV, and some metals' were off by as large a share or more. A small shift whose initial- and final-state parts nearly cancel can be off by a larger one. A member with unlike atoms of an element gives the sort that its note names. Unless the quantity names an element, that atom can be of another element from one member to the next, as the one that binds comes first. Outside metals each face has its own zero, its vacuum level, so a change of binding energy between faces includes that of their potentials, and spectra wouldn't show it as it stands. Members can differ in their site and coverage, and their own records have the known errors."], "members": [{"member": "Mo(110), with half a layer of O in threefold hollows (2×1)", "note": "2p3/2 of Cl in WCl5, bonded to W, and to 3 Mo of the surface; its own record has a doubt; its sort is unchecked against measurements", "r²SCAN": 199.11, "RPBE": 199.16, "PBEsol": 199.24}, {"member": "Ru(0001), with a quarter layer of O in hcp hollows (2×2)", "note": "2p3/2 of Cl in WCl5, bonded to W, and to 2 Ru of the surface; its sort is unchecked against measurements", "r²SCAN": 198.88, "RPBE": 199.02, "PBEsol": 199.11}, {"member": "Ir(111), with a quarter layer of O in fcc hollows (2×2)", "note": "2p3/2 of Cl in WCl5, bonded to W, and to Ir of the surface; its sort is unchecked against measurements", "r²SCAN": 198.23, "RPBE": 198.32, "PBEsol": 198.38}], "agreement": {"margin": 0.1, "all methods": {"on_each_member's_sign": {"agree": 3, "disagree": 0}, "on_each_pair's_order": {"agree": 3, "disagree": 0}}, "RPBE against r²SCAN": {"on_each_member's_sign": {"agree": 3, "disagree": 0}, "on_each_pair's_order": {"agree": 3, "disagree": 0}, "mean_difference": 0.0933, "mean_absolute_difference_as_percent_of_the_mean_size": 0.0, "mean_absolute_difference_in_changes_between_members_as_percent_of_their_mean_size": 10.2}, "PBEsol against r²SCAN": {"on_each_member's_sign": {"agree": 3, "disagree": 0}, "on_each_pair's_order": {"agree": 3, "disagree": 0}, "mean_difference": 0.17, "mean_absolute_difference_as_percent_of_the_mean_size": 0.1, "mean_absolute_difference_in_changes_between_members_as_percent_of_their_mean_size": 11.4}}}, {"quantity": "shift from the substrate's own line, of a surface atom that the species has changed, in eV", "methods_and_checks": ["Plane-wave PAW DFT in VASP 6.6.1, as the difference of total energies with and without a core hole, corrected on a surface for the hole's periodic images. Each functional takes the same structure, which r²SCAN+rVV10 in our DFT code relaxed, mostly from a learned potential's proposal. Each element's binding energies are tied to one measured line, so the functionals' agreement on their size shows little, and it's their changes between members that test them. The runs have a frozen core, and on our test molecules r²SCAN's 2p shifts of Al, Si, P and S were on average 6 to 7% larger than all-electron PySCF's, by up to 0.6 eV, and some metals' were off by as large a share or more. A small shift whose initial- and final-state parts nearly cancel can be off by a larger one. A member with unlike atoms of an element gives the sort that its note names. Unless the quantity names an element, that atom can be of another element from one member to the next, as the one that binds comes first. Outside metals each face has its own zero, its vacuum level, so a change of binding energy between faces includes that of their potentials, and spectra wouldn't show it as it stands. Members can differ in their site and coverage, and their own records have the known errors."], "members": [{"member": "Mo(110), with half a layer of O in threefold hollows (2×1)", "note": "3d5/2 of surface Mo bonded to O and 10 Mo, and to Cl of the species; its own record has a doubt; its sort is unchecked against measurements", "r²SCAN": 0.19, "RPBE": 0.15, "PBEsol": 0.14}, {"member": "Ru(0001), with a quarter layer of O in hcp hollows (2×2)", "note": "3d5/2 of surface Ru bonded to O and 9 Ru, and to Cl of the species; its sort is unchecked against measurements", "r²SCAN": 0.14, "RPBE": 0.12, "PBEsol": 0.13}, {"member": "Ir(111), with a quarter layer of O in fcc hollows (2×2)", "note": "4f7/2 of surface Ir bonded to 9 Ir, and to Cl of the species; its sort is unchecked against measurements", "r²SCAN": -0.35, "RPBE": -0.34, "PBEsol": -0.33}], "agreement": {"margin": 0.1, "all methods": {"on_each_member's_sign": {"agree": 3, "disagree": 0}, "on_each_pair's_order": {"agree": 2, "disagree": 0, "too_close_to_tell": 1}}, "RPBE against r²SCAN": {"on_each_member's_sign": {"agree": 3, "disagree": 0}, "on_each_pair's_order": {"agree": 2, "disagree": 0, "too_close_to_tell": 1}, "mean_difference": -0.0167, "mean_absolute_difference_as_percent_of_the_mean_size": 10.3, "mean_absolute_difference_in_changes_between_members_as_percent_of_their_mean_size": 9.3}, "PBEsol against r²SCAN": {"on_each_member's_sign": {"agree": 3, "disagree": 0}, "on_each_pair's_order": {"agree": 2, "disagree": 0, "too_close_to_tell": 1}, "mean_difference": -0.0133, "mean_absolute_difference_as_percent_of_the_mean_size": 11.8, "mean_absolute_difference_in_changes_between_members_as_percent_of_their_mean_size": 13.0}}}]}